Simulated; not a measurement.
{"formula": "VPd9In2", "space_group": "P4/mmm", "property": "magnetic ground state among collinear orders", "method": {"name": "r²SCAN", "program": "dft", "known_error": "On metals of V to Ni other than oxides and halides in our tests, it told rightly whether a magnet has a net moment or is an antiferromagnet in 82 of 96, made strong magnets' net moments 14% too large on average, and gave moments to 13 of 22 that have no magnetic order. Its competing phases and elements may have used any of our builds. Put on one zero, their energies agreed within 0.13 meV per atom in nine of ten, but about one magnetic run in fifty ended in another state."}, "notes": ["The moments are spins alone, and a site's is that within a sphere whose radius is about 0.4 of its atom's shortest bond.", "Plain r²SCAN's moments in the antiferromagnetic metals that we tested were about right where the measured ones are large, but 1 to 2 μB too high where those are about 2 μB or less. Plain r²SCAN also gives moments, small or large, to many metals that have no magnetic order."], "caution": "Some of these results are doubtful; see the notes after them.", "structure": {"cell": {"a": 3.94, "c": 11.959}, "sites": [["V", "1a", 0, 0, 0], ["Pd", "1c", 0.5, 0.5, 0], ["Pd", "2e", 0, 0.5, 0.5], ["Pd", "2h", 0.5, 0.5, 0.3275], ["Pd", "4i", 0, 0.5, 0.156], ["In", "2g", 0, 0, 0.3316]], "relaxed_in": "r²SCAN", "starting_structure": "a calculated one from the Alexandria database"}, "values": {"magnetic_order": "antiferromagnetic", "kind_of_order_is_decided_in_this_method": true, "net_moment_μB_per_formula_unit": 0.0, "site_moments_μB": {"V": [1.47, -1.47]}, "list_of_orders": [{"order": "the ground state's order (spins opposed in all of the V–V pairs at 3.94 Å and all at 11.92 Å)", "energy_meV_per_magnetic_atom": -45}, {"order": "spins opposed in all of the V–V pairs at 3.94 Å and none at 11.92 Å", "energy_meV_per_magnetic_atom": -43}, {"order": "spins opposed in half of the V–V pairs at 3.94 Å and none at 11.92 Å (1.0 μB on V)", "energy_meV_per_magnetic_atom": -0.5}, {"order": "spins opposed in half of the V–V pairs at 3.94 Å and all at 11.92 Å (1.0 μB on V)", "energy_meV_per_magnetic_atom": -0.5}, {"order": "parallel spins (1.0 μB on V)", "energy_meV_per_magnetic_atom": 0}]}, "ground_state": {"method": "r²SCAN", "program": "dft", "energy_above_hull_meV_per_atom": 8}, "notes_on_the_results": {"notes": ["By their coarse meshes of k-points, the list's energies can be several meV off.", "Spins are opposed in all of the V–V pairs at 3.94 Å and in none at 5.57 Å. The spins form alternating (111) layers, 2.7 Å apart.", "This is the lowest state found from eight collinear starts. The list's distances and energies, per V, are from rougher runs with fewer k-points, on the structure relaxed from parallel spins. With the two compared states relaxed and with the full k-points, this state lies 43 meV per V below parallel spins. The list leaves out further states, from −0.4 up."]}}